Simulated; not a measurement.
{"formula": "BaSrMg2", "space_group": "Cm", "property": "orbital make-up of the electronic states", "method": {"name": "r²SCAN, with Löwdin's projections of the states", "program": "our DFT code", "known_error": "In our tests on 61 crystals, our DFT code and VASP agreed within 0.05 eV on a centre and 1 point on a share nine times in ten, but another choice of orbitals often changes a share by 10 to 60% of itself, and typically moves a centre by 0.1 eV, or by 0.3 for an early metal's d and 0.7 for a metal's p."}, "notes": ["Our DFT code projects the states on free atoms' orbitals, made orthogonal by Löwdin's method, and our own script averages over energy, so counts and shares are approximate.", "A shell's centre is the mean energy of the middle 80% of its filled states, over all its element's atoms, and its marks are the means around their 10% and 90% points. Its count includes its share of the bonds, so a formally empty shell has one too.", "Energies are from the Fermi level, and states are counted down to −17 eV. A shell may have gaps between its marks, so its centre is a mean and needn't be a level. Weight in a distant band can pull a mark far out, and the centre too.", "Densities of states are of both spins, and are converged to about 5%, except beside narrow peaks and in dips. Those at the Fermi level are averaged over about 0.1 eV, so beside a steep edge they take in its tail.", "The rest of the states lies in shells that aren't named, such as most elements' outer s, or in no orbital, as between the atoms. Most metals' empty p shells aren't projected on, so their neighbours' counts and shares take in part of that weight.", "The empty d shells of Ba and Sr are projected on for the shares, and not for the counts.", "The d shells of Ba and Sr are wide enough to take in part of the neighbours' states, so their weight at the Fermi level can be too high.", "These states are calculated without spin–orbit coupling, which would split Ba 5p."], "caution": "The crystal's structure or ground state is in some doubt; see the notes after the results.", "structure": {"cell": {"a": 13.621, "b": 4.024, "c": 6.215, "beta": 113.56}, "sites": [["Ba", "2a", 0, 0, 0], ["Sr", "2a", 0.1988, 0, 0.6722], ["Mg", "2a", 0.4433, 0, 0.4524], ["Mg", "2a", 0.7595, 0, 0.2281]], "relaxed_in": "r²SCAN", "starting_structure": "a calculated one from the Alexandria database"}, "values": {"filled_shells": {"Ba 5p": {"electrons_per_atom": 6.0, "centre_eV": -14.32, "lower_mark_eV": -14.5, "upper_mark_eV": -14.2}}, "states_at_the_fermi_level_per_eV_per_atom": 0.79, "mean_states_per_eV_per_atom_in_ranges_from_the_fermi_level": {"−1.5 to 0 eV": 0.66, "−0.3 to 0 eV": 0.83, "0 to 0.3 eV": 0.76, "0 to 1.5 eV": 0.92}, "shares_at_the_fermi_level_percent": {"Ba 5d": 34, "Sr 4d": 30, "the rest": 35}, "states_at_the_fermi_level_per_eV_per_atom_of_its_element": {"Ba 5d": 1.08, "Sr 4d": 0.96}}, "ground_state": {"method": "r²SCAN", "program": "our DFT code", "energy_above_hull_meV_per_atom": 72, "magnetic_order": "none"}, "notes_on_the_results": {"notes": ["Within 1.5 eV of the Fermi level the density of states, per eV and atom and averaged over about 0.1 eV, is highest (1.16) at +0.85 eV. It stays above half of that from −0.93 to +1.48 eV. Within 1.5 eV of the Fermi level it is lowest (0.35) at −1.40 eV.", "The remaining notes are on the crystal's structure and ground state.", "Another structure of this formula, one from Alexandria in space group Fm-3m, lies 34 meV per atom below the crystal."]}, "run_times": {"this_property": ["Our DFT code, r²SCAN single point with density of states, 2 runs (4 atoms, 486 k-points, 3,468-point k-mesh for the density of states): 42 to 77 s each on 16 vCPUs (Intel Xeon).", "Of these, the runs added for the analysis of the shells (methods run: r²SCAN) used 21 vCPU-minutes.", "Of these, the runs added for the analysis of the Fermi level (methods run: r²SCAN) used 11 vCPU-minutes.", "A calculation may also rest on runs that weren't added for it."]}}